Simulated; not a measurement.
{"material": "amorphous ZnSnO₃", "defect": "F in place of O", "method": "These results are calculated by density functional theory, in the hybrid HSE06 unless a key names another functional. The film is modelled by 6 periodic cells, with no surface, which were chosen from 8 for a low energy and a wide gap. First the learned potential PET-MAD-S 1.6 quenched them from the melt at about 60 K/ps, with springs to keep hot anions from pairing. r²SCAN then aged each by keeping whichever of over 100 local disturbances lowered it, and r²SCAN+rVV10 relaxed it to zero stress. Plain r²SCAN then relaxed its atoms once more. Each site is a random O atom of a cell. The film only relaxes about the defect, and isn't melted or annealed with it, so an impurity that was there during growth may be bonded otherwise. Our plane-wave PAW DFT code relaxed each charge at fixed volume and spin, first in r²SCAN (500 eV) from distorted starts and from the neighbouring charges' structures, and then in HSE06 (450 eV) from the best of those, at the k-point (¼, ¼, ¼), with Γ too for the band edges. Spin–orbit coupling and zero-point motion are left out. Charged cells have Kumagai and Oba's correction, and vertical levels that of Gake et al., both in our own code, with the film's dielectric constants from perturbation theory in r²SCAN, at Γ in one to three of its cells.", "known_error": "In our tests, mostly on vacancies, H and main-group guests in oxides and nitrides, a site's thermodynamic level in HSE06 moved by 0.05 eV in VASP at the same structures (root mean square), by 0.2 in a cell four times as large, and by 0.2 with 60% more starts, which moved a mean of six sites by 0.1. Most hardly moved, and a few by 1 eV or more. Those starts moved HSE06's vertical levels by 0.4 eV, and formation energies in both HSE06 and r²SCAN by 0.2, apart from two sites in Si₃N₄. Where we compared them, HSE06's gaps of such cells lay from about 1.5 eV under measured ones (SiO₂ and AlN) to about 1 over (Nb₂O₅), so whether a level near an edge is in a real film's gap isn't settled.", "check_against_measurements": "In HSE06, eleven vertical levels in amorphous oxides were 0.9 eV from measured absorption, photoemission and detrapping energies (root mean square), which misses our bar of 0.6, though an absorption also has the attraction that these leave out. The error in a change was 1.2 eV, against 2.1 for predicting none. HSE06's thermodynamic levels in two silicate glasses failed against redox potentials in melts: under 80% of pairs were in order, and changes were worse than predicting none. A melt compensates each charge and these cells don't, and the errors follow the defect's charge, by about 1 eV for each unit.", "definitions": "A level is the Fermi level at which two relaxed charges are equal in energy, whatever barrier lies between them. A vertical level keeps the atoms of its first charge, and has no attraction between electron and hole. Each method's edges are its own highest filled and lowest empty levels of the same cell with nothing added. They can be tail states, and they and the film's own traps can lie on the miscoordinated atoms that a fast quench leaves. U is the level at which a charge gains an electron less that at which it loses one. It is given only at sites where every carrier is on or beside the defect, so its mean needn't be the difference of the mean levels. A carrier counts as spread if under about half of it lies in a sphere of 15 atoms' volume. So small a cell can't hold a shallow, hydrogen-like state. A state with no unpaired electron is spin-restricted. Each method has its own state of each charge, which is the lowest that it found, except that one with a spread carrier has to be 0.7 eV lower to count, and one with a carrier trapped elsewhere 0.5 eV. Charges that weren't tried can be lower, as the film itself can trap further carriers. A bond is any contact within 0.45 Å of the covalent radii's sum that no third atom bridges at over 80°. Formation energies have the Fermi level at the method's own valence edge, and exchange atoms with F₂ molecules and O₂ molecules. They leave out what the glass itself gained, where undoing the defect shows a gain.", "charges_tried": ["+1", "0", "−1"], "sites": 6, "levels": [{"charges": "+1/0", "above_valence_edge_in_hse06_ev": null, "below_conduction_edge_in_hse06_ev": null, "above_valence_edge_by_site_in_hse06_ev": [null, null, null, null, null, null], "notes_on_hse06": ["At all 6 sites there is no value, as a carrier is spread over the cell at charge 0."]}, {"charges": "0/−1", "above_valence_edge_in_hse06_ev": null, "below_conduction_edge_in_hse06_ev": null, "above_valence_edge_by_site_in_hse06_ev": [null, null, null, null, null, null], "notes_on_hse06": ["At 5 of the 6 sites there is no value, as a carrier is spread over the cell at charge 0 and −1.", "At 1 of the 6 sites there is no value, as a carrier is spread over the cell at charge 0."]}, {"charges": "+1/−1", "above_valence_edge_in_hse06_ev": {"mean": 3.08, "sites": 1}, "below_conduction_edge_in_hse06_ev": {"mean": -0.64, "sites": 1}, "above_valence_edge_by_site_in_hse06_ev": [null, null, null, null, 3.08, null], "notes_on_hse06": ["At 5 of the 6 sites there is no value, as a carrier is spread over the cell at charge −1.", "At 1 of the 6 sites it lies above the conduction edge, so charge −1 is at best metastable.", "At 1 of the 6 sites a carrier lies mainly on the film's atoms beyond the defect's first neighbours at charge −1, in a trap that the film has anyway or that the defect made."]}], "states_in_hse06": [{"charge": "+1", "sites_where_it_is_the_lowest_of_the_charges_tried_somewhere_in_the_gap": 6, "sites_by_unpaired_electrons": {"0": 6}, "bonds_of_the_added_F": {"Sn": {"mean_number": 1.8, "mean_length_angstrom": 2.18}, "Zn": {"mean_number": 0.5, "mean_length_angstrom": 2.18}}, "formation_energy_in_hse06_ev": {"mean": -3.26, "standard_deviation": 0.21, "sites": 6}, "formation_energy_in_r2scan_ev": {"mean": -2.32, "standard_deviation": 0.18, "sites": 6}}, {"charge": "0", "sites_by_where_its_carriers_lie": {"some spread over the cell": 6}, "sites_where_it_is_the_lowest_of_the_charges_tried_somewhere_in_the_gap": 0}, {"charge": "−1", "sites_by_where_its_carriers_lie": {"some spread over the cell": 5, "some trapped elsewhere in the film": 1}, "sites_where_it_is_the_lowest_of_the_charges_tried_somewhere_in_the_gap": 0, "sites_by_unpaired_electrons": {"0": 1}, "bonds_of_the_added_F": {"Zn": {"mean_number": 1.0, "mean_length_angstrom": 2.01}, "Sn": {"mean_number": 1.0, "mean_length_angstrom": 2.06}}, "formation_energy_in_hse06_ev": {"mean": 2.94, "sites": 1}}], "film": {"cells": 6, "atoms_in_a_cell": {"O": 63, "Sn": 21, "Zn": 21}, "atoms_of_all_its_cells_by_number_of_bonds_in_r2scan": {"O": {"2": 3, "3": 251, "4": 124}, "Sn": {"4": 1, "5": 35, "6": 90}, "Zn": {"3": 5, "4": 87, "5": 31, "6": 3}}, "density_in_r2scan_rvv10_g_per_cm3": 6.31, "static_dielectric_constant_in_r2scan": 15.21, "electronic_dielectric_constant_in_r2scan": 4.31, "gap_in_hse06_ev": 2.5, "gap_in_r2scan_ev": 1.29, "cells_found_to_trap_one_hole_stably_with_nothing_added_in_hse06": "6 of 6", "level_of_that_hole_above_valence_edge_in_hse06_ev": {"mean": 0.72, "standard_deviation": 0.16, "sites": 6}, "cells_found_to_trap_one_electron_stably_with_nothing_added_in_hse06": "0 of 6"}, "run_times": ["a batch of r²SCAN relaxations in our DFT code, 58 runs (105 atoms): 14 to 577 s each on 16 vCPUs (AMD EPYC, Intel Xeon).", "a batch of r²SCAN single points in our DFT code, 6 runs (105 atoms): 11 to 14 s each on 16 vCPUs (AMD EPYC).", "a batch of HSE06 relaxations in our DFT code, 34 runs (2 to 105 atoms): 12 to 866 s each on 16 vCPUs (AMD EPYC).", "a batch of HSE06 single points in our DFT code, 6 runs (105 atoms): 33 to 40 s each on 16 vCPUs (AMD EPYC)."]}